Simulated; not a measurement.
{"formula": "Ca3MgSi2O8", "space_group": "P2_1/c", "property": "electric field gradients and quadrupole couplings", "method": {"name": "r²SCAN", "program": "dft", "known_error": "In our tests on 74 crystals, 83 quadrupole couplings of various elements lay typically 10% from the measured ones, and within 25% four times in five, though small ones can be far off."}, "notes": ["The gradients are for atoms at rest. Vzz is the tensor's principal value of largest size. A coupling is the size of eQVzz/h, for the isotope's tabulated quadrupole moment Q (Stone, IAEA, INDC(NDS)-0833, 2021). A site's number counts its element's sites in the structure's order.", "The remaining notes are on the crystal's structure and ground state.", "The gap in r²SCAN is typically 20 to 30% too narrow, by our tests."], "caution": "Some of these results are doubtful; see the notes after them.", "values": {"sites": {"Ca1": {"Vzz_1e21_V_per_m2": -3.63, "asymmetry": 0.73, "isotope": "43Ca", "quadrupole_coupling_size_MHz": 3.59, "highest_NQR_line_MHz": 0.725}, "Ca2": {"Vzz_1e21_V_per_m2": 3.36, "asymmetry": 0.61, "isotope": "43Ca", "quadrupole_coupling_size_MHz": 3.31, "highest_NQR_line_MHz": 0.682}, "Ca3": {"Vzz_1e21_V_per_m2": -4.18, "asymmetry": 0.72, "isotope": "43Ca", "quadrupole_coupling_size_MHz": 4.12, "highest_NQR_line_MHz": 0.834}, "Mg": {"Vzz_1e21_V_per_m2": 0.83, "asymmetry": 0.61, "Vzz_axis": "towards a neighbouring O", "isotope": "25Mg", "quadrupole_coupling_size_MHz": 3.97, "highest_NQR_line_MHz": 1.12}, "Si1": {"Vzz_1e21_V_per_m2": -2.23, "asymmetry": 0.92}, "Si2": {"Vzz_1e21_V_per_m2": -2.17, "asymmetry": 0.55}, "O1": {"Vzz_1e21_V_per_m2": 3.84, "asymmetry": 0.16, "isotope": "17O", "quadrupole_coupling_size_MHz": 2.38, "highest_NQR_line_MHz": 0.709}, "O2": {"Vzz_1e21_V_per_m2": 3.97, "asymmetry": 0.4, "isotope": "17O", "quadrupole_coupling_size_MHz": 2.46, "highest_NQR_line_MHz": 0.716}, "O3": {"Vzz_1e21_V_per_m2": 3.94, "asymmetry": 0.15, "isotope": "17O", "quadrupole_coupling_size_MHz": 2.44, "highest_NQR_line_MHz": 0.729}, "O4": {"Vzz_1e21_V_per_m2": 3.89, "asymmetry": 0.48, "isotope": "17O", "quadrupole_coupling_size_MHz": 2.41, "highest_NQR_line_MHz": 0.693}, "O5": {"Vzz_1e21_V_per_m2": 3.53, "asymmetry": 0.18, "isotope": "17O", "quadrupole_coupling_size_MHz": 2.19, "highest_NQR_line_MHz": 0.652}, "O6": {"Vzz_1e21_V_per_m2": 4.17, "asymmetry": 0.47, "isotope": "17O", "quadrupole_coupling_size_MHz": 2.58, "highest_NQR_line_MHz": 0.745}, "O7": {"Vzz_1e21_V_per_m2": 3.96, "asymmetry": 0.35, "isotope": "17O", "quadrupole_coupling_size_MHz": 2.45, "highest_NQR_line_MHz": 0.719}, "O8": {"Vzz_1e21_V_per_m2": 3.88, "asymmetry": 0.4, "isotope": "17O", "quadrupole_coupling_size_MHz": 2.4, "highest_NQR_line_MHz": 0.699}}}, "structure": {"cell": {"a": 9.345, "b": 5.294, "c": 13.258, "beta": 92.33}, "sites": [["Ca", "4e", 0.0738, 0.2286, 0.4204], ["Ca", "4e", 0.2195, 0.6766, 0.2577], ["Ca", "4e", 0.424, 0.2391, 0.0979], ["Mg", "4e", 0.2539, 0.7416, 0.5048], ["Si", "4e", 0.0938, 0.2263, 0.1418], ["Si", "4e", 0.3973, 0.2281, 0.3679], ["O", "4e", 0.0588, 0.7025, 0.4235], ["O", "4e", 0.067, 0.1902, 0.7559], ["O", "4e", 0.1747, 0.0415, 0.5842], ["O", "4e", 0.1866, 0.5286, 0.6278], ["O", "4e", 0.3022, 0.086, 0.938], ["O", "4e", 0.3232, 0.5519, 0.8747], ["O", "4e", 0.402, 0.1373, 0.7592], ["O", "4e", 0.447, 0.7121, 0.0725]], "relaxed_in": "r²SCAN", "starting_structure": "a measured one from the Crystallography Open Database"}, "ground_state": {"method": "r²SCAN", "program": "dft", "energy_above_hull_meV_per_atom": 17, "magnetic_order": "none"}, "notes_on_the_results": {"notes": ["Where the asymmetry is near 1, Vzz's sign and axis say little."]}, "run_times": {"this_property": ["r²SCAN single point with electric field gradients (56 atoms, 60 k-points): 19 s on 16 vCPUs (AMD EPYC)."]}}